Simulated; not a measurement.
{"formula": "HgCd3Cl8", "space_group": "R-3m", "property": "point defect", "of": {"defect": "La on Hg's site"}, "method": {"name": "HSE06 supercell at one k-point, with the atoms held where r²SCAN+rVV10 left them after a search in PBEsol, and corrected for its size", "program": "VASP 6.6.1, with our DFT code for the band gap and the permittivities, and pydefect 0.10.1 for the correction"}, "notes": ["Charges from +1 to −1 were calculated, in a supercell of 48 atoms whose images lie 10.6 Å apart. There, at one mean-value k-point, away from Γ, VASP relaxed eleven defect structures with PBEsol, and then, with r²SCAN+rVV10, the best at each charge that the defect held. A relaxation stops, often at its first step in the second functional, once it is predicted to gain under 4 meV more in the first or 8 meV in the second, and that gain is counted. One that runs out of steps may have up to 50 meV left. The size correction (after Kumagai and Oba) uses a static permittivity of 4.0 to 8.5 by axis.", "Where La has a partly filled d or f shell, its levels are less sure, since its structures and spins come from semilocal functionals, and a hybrid too can misplace such a shell.", "This La has its usual valence at a charge of +1, so at −1 the last electrons may be trapped on the host's atoms beside it. Only the nearest neighbours are listed, so longer bonds may be left out.", "The remaining notes are on the crystal's structure and ground state.", "The gap of a halide in r²SCAN+rVV10 is typically 25 to 35% too narrow, by our tests."], "caution": "Some of these results are doubtful; see the notes after them.", "structure": {"cell": {"a": 7.7, "c": 17.432}, "sites": [["Hg", "3a", 0, 0, 0], ["Cd", "9e", 0.5, 0, 0], ["Cl", "6c", 0, 0, 0.2511], ["Cl", "18h", 0.1641, 0.8359, 0.5838]], "relaxed_in": "r²SCAN+rVV10", "starting_structure": "a calculated one from the Alexandria database"}, "values": {"host_band_gap_eV": 3.78, "stable_charges": null, "transition_levels": [{"charges": "+1/-1", "above_valence_band_eV": null, "below_conduction_band_eV": null}]}, "ground_state": {"method": "r²SCAN+rVV10", "program": "our DFT code", "energy_above_hull_meV_per_atom": 8, "magnetic_order": "none"}, "notes_on_the_results": {"notes": ["VASP then ran HSE06 on four of the defect's structures and on the perfect cell, with the atoms held. Those are the states that were stable in r²SCAN or might become so, with any other spin that lay lowest in PBEsol but that neither of the two could hold, and the hybrid hasn't tested any other charge. The valence-band top is the perfect cell's highest level, moved by r²SCAN's step from its k-point to the true top, and the gap of 3.8 eV is HSE06's by our DFT code. These values leave out spin–orbit coupling, which narrows the ground state's gap by 0.04 eV.", "As the Fermi level rises through the gap, the defect's charge seems to go from +1 to −1. (+1/−1) isn't settled: at a charge of 0, the study in r²SCAN, with self-interaction taken out, traps its electron, and the hybrid binds it less than that study does, and by under 0.6 eV if at all, on a structure from that study. Whatever that state's energy, the charges +1 and −1 cross 3.37 eV above the valence-band top and 0.41 eV below the conduction-band bottom, so the donor level is at least that deep. The charge of −1 may not be stable at all, since the state at a charge of 0 may lie lower.", "Counting from the valence-band top, the study from r²SCAN+rVV10's energies, in the same gap, has (+1/0) at 2.90 eV; (0/−1) unsettled at 3.63 eV. That study's energy at a charge of 0 isn't plain r²SCAN's, whose self-interaction tends to spread a carrier. The trapped electron's energy is taken from its orbital, as calculated in the same structure without that carrier. Not all of that study's levels are settled.", "At a charge of +1, it has 7 Cl at 2.75 to 3.19 Å, where Hg had 6 Cl at 2.68 Å, and lies 0.9 Å off the site. At a charge of −1, it has 7 Cl at 2.71 to 3.18 Å, where Hg had 6 Cl at 2.68 Å, and lies 0.9 Å off the site.", "With self-interaction taken out, the study in r²SCAN traps an electron 0.88 eV from the conduction-band bottom, at a charge of 0. Methods can differ by half an eV or more on such a carrier, even on one structure.", "These further numbers aren't settled. A state at a charge of 0 isn't counted, since a carrier is bound less than in r²SCAN with its self-interaction taken out. If it is counted, then by HSE06's own states, at +1, 0 and −1, the metastable (+1/0) lies 0.28 eV below the conduction-band bottom.", "HSE06 often makes so wide a gap too narrow, by a few tenths of an eV or, in the widest, by over 2 eV, so levels may lie further from one edge or both than is given, and one just inside the true gap may be missed."], "on_the_method": {"known_error": "Twenty donors' levels were 0.13 eV from measured ones on average, but the eight deeper than 0.1 eV were 0.3 off and the worst 1.2."}}, "run_times": {"this_property": ["Our DFT code, r²SCAN single point, 2 runs (12 atoms): 9 s (50 k-points) and 17 s (5×5×5 k-mesh) on 4 vCPUs (Intel Xeon).", "Our DFT code, r²SCAN single point with band energies, 3 runs (12 atoms): from 5 s (50 k-points, bands at 4 k-points) to 10 s (50 k-points, bands at 49 k-points) on 4 vCPUs, summing to 23 s.", "Our DFT code, HSE06 single point with band energies (12 atoms, 50 k-points, bands at 1 k-point): 35 s on 16 vCPUs (AMD EPYC).", "Our DFT code, r²SCAN DFPT Γ-point phonons, permittivity and Born charges with their ground state (12 atoms, 4×4×4 k-mesh, further k-points of its own for the field's response): 29 s on 16 vCPUs (AMD EPYC).", "pydefect, finite-size charge corrections, 18 runs: 2 to 3 s each on 4 vCPUs, summing to 41 s.", "Its runs, timed or not, include those on the perfect crystal, and the semilocal search for the defect's structures."]}}